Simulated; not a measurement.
{"material": "amorphous SiO₂/largely crystalline HfO₂ with an oxide layer of 50% Al and 50% Ga", "family": "dipole layers between amorphous silica and largely crystalline hafnia", "design": {"dopant": "Ga", "codopant": "Al", "share": 50}, "added_cations_1e14_per_cm2": {"Al": 3.63, "Ga": 3.63}, "method": "Learned potentials made this structure. NEP89 quenched the two films, and PET-MAD relaxed them, and then, with every mass set to 25 u, melted the middle of the stack at 5000 K, held it at 3200 K for 4.5 ps, cooled it to 1400 K in 9 ps and then to 100 K, and relaxed it. r²SCAN at 500 eV (PAW, Γ point, dipole correction) then relaxed it for up to 12 steps, towards 0.12 eV/Å. Atoms tagged 0 stayed where the potentials put them, and those tagged 2 moved as one body. The undoped stacks' and crystalline oxides' values were calculated beforehand in the DFT code, with the same PAW files. A threshold shift is the vacuum step of a blank, which is the same stack with a layer of HfO₂, less this stack's.", "check_against_measurements": "This method missed its check: for six elements, differences between mean shifts were 0.32 V off, where 0.25 was allowed and predicting no change gives 0.44. That supports a large change's direction, and not its size. The other quantities are unchecked. Measured with Al alone, in other stacks: +40 mV for each 10¹⁴/cm² (Suarez-Segovia et al., IEEE Electron Device Letters), and +0.12 V for 0.56 nm of its oxide (Zheng et al., IEEE Transactions on Electron Devices, 2022). No measured shift was compared for Ga.", "limits": "There is no silicon channel, gate metal or fixed charge, and the layer was put at the interface by hand. The potentials have no explicit long-range electrostatics. PET-MAD's energies favour large dipoles more than r²SCAN's do, so it probably exaggerates differences between layers. The slab's free faces can set its gap. The melt's height is fixed by an assumed volume for each oxide, which the added thickness mostly repeats.", "note": "This is one small glass. Its step scatters from glass to glass by 0.6 to 1.2 V, depending on the layer, so only the mean of many is a prediction. A state's shares are as the DFT code divides it among the atoms, and another division would give other shares.", "zero_of_the_shifts": "The blank only adds HfO₂ to HfO₂, which should shift nothing, yet its vacuum step lies 0.26 ± 0.05 V from that of the stack with no layer, for an unknown cause. So the zero of these shifts is unsure by about that much, and those from the blank were mostly more negative than the measured ones.", "threshold_shift_of_all_cells_V": {"mean": 0.173, "standard_error": 0.076, "cells": 128, "mean_from_the_stack_with_no_layer": 0.437}, "r2SCAN": {"vacuum_step_hafnia_less_silica_eV": -0.848, "slab_gap_eV": 4.213, "highest_filled_state_shares": {"O": 0.95, "Si": 0.02, "Hf": 0.02, "Al": 0.01, "Ga": 0.0}, "lowest_empty_state_shares": {"O": 0.56, "Si": 0.06, "Hf": 0.17, "Al": 0.05, "Ga": 0.16}, "threshold_shift_V": -0.778, "largest_force_left_eV_per_angstrom": 0.057, "dopants": {"Al": {"effective_coordination_number": 4.6, "oxygen_bond_angstrom": 1.833, "share_of_its_oxygens_on_Si": 0.22, "share_of_its_oxygens_on_Hf": 0.83}, "Ga": {"effective_coordination_number": 3.92, "oxygen_bond_angstrom": 1.849, "share_of_its_oxygens_on_Si": 0.5, "share_of_its_oxygens_on_Hf": 0.5}}, "Si_O_Si_bridges": 41, "oxygens_on_one_Si": 14, "O_O_bonds": 0}, "structure_from_the_learned_potentials": {"cell_angstrom": [10.5, 10.5, 29.0], "elements": "O Si O O O O O O O O O O O Si Si Si O O Si Si O O O O Si Si O Si Si O Si O Si O O O O Si O Si Si O O O Si O O O O O Si O O O O O O O Si O Si O Si O O Si Si Si Si O O O O Hf O O O Hf O O O Hf O O Hf O O Hf Hf O O Hf O O O O Hf O O O O Hf Hf O Hf O Hf Hf O Hf O O O Hf O O Hf O O Hf O O O Hf Hf O Hf O O O O Hf Hf O O Hf O O O O O Hf O O Al O Ga O O O O Al O Ga Ga Al O Al O O O O Ga O", "tags": "10011000111011110011001000001110011011000111110101101001111000011100110012112122211122112221111112212122222121121222112122112111221221122111222111111111111111111111", "positions_angstrom": [[8.014, 6.545, 14.965], [8.002, 7.991, 6.291], [7.133, 3.147, 7.662], [7.834, 6.566, 9.755], [2.229, 6.206, 11.314], [8.863, 3.274, 5.754], [6.727, 7.056, 5.904], [1.797, 2.548, 8.74], [5.774, 7.729, 13.874], [3.974, 4.176, 13.029], [3.304, 7.992, 9.97], [3.029, 1.208, 6.826], [6.713, 5.506, 12.951], [4.815, 0.378, 12.332], [9.919, 1.893, 12.124], [4.344, 8.437, 14.001], [7.755, 9.486, 5.629], [6.931, 1.698, 5.405], [3.972, 2.699, 13.684], [1.749, 7.475, 12.315], [6.109, 5.636, 8.037], [7.339, 0.576, 7.765], [0.091, 2.518, 10.772], [2.779, 5.827, 8.642], [5.842, 5.8, 6.45], [6.678, 1.872, 8.532], [9.803, 2.257, 8.209], [6.895, 0.259, 6.206], [4.511, 9.012, 9.741], [5.524, 4.088, 18.199], [2.323, 1.694, 16.386], [10.271, 7.116, 8.422], [10.006, 3.238, 6.891], [1.102, 8.726, 11.474], [3.763, 1.597, 12.472], [5.298, 10.439, 6.208], [4.909, 5.878, 10.404], [7.026, 2.146, 11.461], [10.113, 4.796, 7.337], [2.876, 5.554, 7.042], [8.895, 7.682, 9.08], [7.362, 1.669, 9.956], [5.252, 2.165, 14.521], [4.591, 10.002, 10.991], [6.542, 6.328, 14.322], [9.932, 0.261, 11.937], [8.03, 8.326, 7.875], [2.655, 2.746, 14.666], [1.516, 6.285, 6.458], [6.051, 3.366, 11.165], [10.499, 9.731, 10.808], [4.183, 9.732, 8.374], [6.337, 0.912, 12.263], [0.881, 2.665, 6.242], [4.234, 6.1, 6.319], [9.329, 8.772, 10.191], [3.791, 8.213, 15.559], [4.636, 9.986, 13.676], [3.251, 6.402, 10.072], [3.01, 3.944, 6.849], [10.464, 6.344, 6.998], [6.355, 4.455, 5.634], [4.367, 0.51, 7.412], [0.178, 2.405, 13.429], [0.56, 0.23, 9.607], [6.234, 6.524, 9.402], [2.219, 2.569, 7.161], [7.271, 3.165, 6.049], [0.429, 1.856, 9.339], [5.817, 8.083, 9.475], [9.401, 7.14, 5.992], [5.075, 1.674, 8.314], [7.462, 9.948, 19.493], [9.189, 10.082, 23.167], [6.185, 1.487, 17.807], [9.363, 9.761, 17.572], [5.689, 8.618, 21.774], [9.215, 5.942, 19.393], [2.189, 0.841, 21.587], [2.19, 3.366, 21.776], [7.439, 0.875, 23.543], [6.464, 1.339, 15.847], [7.075, 9.808, 16.26], [0.808, 2.637, 16.158], [7.438, 7.499, 22.064], [3.937, 6.126, 23.535], [9.079, 7.306, 17.906], [7.353, 3.226, 18.333], [2.189, 10.083, 23.169], [3.94, 8.934, 23.595], [9.187, 0.835, 21.584], [7.291, 8.507, 18.071], [7.534, 4.759, 19.638], [5.428, 5.659, 15.32], [0.395, 4.725, 19.702], [7.415, 7.272, 19.904], [5.559, 0.475, 19.496], [3.939, 0.876, 23.539], [2.189, 8.616, 21.776], [0.756, 7.861, 16.493], [5.69, 6.092, 21.582], [2.298, 5.745, 19.43], [3.939, 2.251, 22.068], [9.189, 3.361, 21.779], [5.689, 4.835, 23.164], [7.436, 3.685, 23.594], [3.937, 7.502, 22.066], [0.486, 3.18, 18.406], [7.438, 8.933, 23.591], [9.206, 3.142, 15.896], [1.662, 1.4, 17.941], [0.44, 3.682, 23.594], [0.384, 1.921, 19.985], [5.69, 10.084, 23.167], [9.19, 8.612, 21.776], [0.436, 6.124, 23.544], [9.15, 0.572, 19.387], [3.998, 7.172, 20.013], [9.192, 6.085, 21.583], [2.021, 0.33, 19.573], [2.183, 6.09, 21.585], [3.94, 3.685, 23.594], [3.8, 9.958, 19.989], [9.969, 7.07, 15.0], [0.438, 7.496, 22.069], [9.297, 4.36, 17.664], [5.687, 5.741, 19.511], [3.928, 4.673, 19.889], [0.44, 8.932, 23.595], [7.438, 6.126, 23.535], [5.979, 6.884, 17.791], [2.188, 4.834, 23.167], [7.438, 2.248, 22.069], [0.554, 7.22, 19.6], [9.182, 1.987, 17.887], [0.439, 2.247, 22.068], [5.689, 3.368, 21.773], [0.711, 6.96, 13.432], [3.997, 1.964, 19.759], [0.251, 9.819, 19.616], [5.692, 0.842, 21.587], [9.189, 4.833, 23.168], [0.437, 0.873, 23.539], [2.194, 9.205, 18.121], [0.125, 8.443, 18.233], [2.237, 0.244, 15.643], [2.19, 9.031, 16.249], [10.307, 4.64, 14.941], [5.354, 9.332, 18.201], [7.266, 3.234, 16.211], [7.452, 1.978, 19.955], [1.043, 3.428, 14.499], [3.74, 2.243, 16.954], [4.587, 6.63, 16.55], [5.379, 4.741, 12.063], [3.919, 3.275, 18.484], [8.522, 1.24, 15.316], [8.803, 10.05, 15.864], [9.489, 8.916, 14.778], [2.283, 4.082, 18.156], [8.398, 2.451, 12.249], [3.158, 7.924, 13.022], [3.818, 8.479, 18.758], [3.207, 6.712, 17.733]]}, "structure_after_r2SCAN": {"cell_angstrom": [10.5, 10.5, 29.0], "elements": "O Si O O O O O O O O O O O Si Si Si O O Si Si O O O O Si Si O Si Si O Si O Si O O O O Si O Si Si O O O Si O O O O O Si O O O O O O O Si O Si O Si O O Si Si Si Si O O O O Hf O O O Hf O O O Hf O O Hf O O Hf Hf O O Hf O O O O Hf O O O O Hf Hf O Hf O Hf Hf O Hf O O O Hf O O Hf O O Hf O O O Hf Hf O Hf O O O O Hf Hf O O Hf O O O O O Hf O O Al O Ga O O O O Al O Ga Ga Al O Al O O O O Ga O", "tags": "10011000111011110011001000001110011011000111110101101001111000011100110012112122211122112221111112212122222121121222112122112111221221122111222111111111111111111111", "positions_angstrom": [[7.91, 6.683, 14.944], [8.002, 7.991, 6.291], [7.133, 3.147, 7.662], [7.833, 6.568, 9.748], [2.174, 6.247, 11.268], [8.863, 3.274, 5.754], [6.727, 7.056, 5.904], [1.797, 2.548, 8.74], [5.739, 7.935, 13.84], [3.918, 4.297, 12.884], [3.318, 8.006, 9.956], [3.029, 1.208, 6.826], [6.666, 5.712, 12.861], [4.735, 0.489, 12.279], [9.884, 1.924, 12.09], [4.27, 8.568, 13.931], [7.755, 9.486, 5.629], [6.931, 1.698, 5.405], [3.872, 2.832, 13.553], [1.732, 7.535, 12.254], [6.109, 5.636, 8.037], [7.339, 0.576, 7.765], [0.071, 2.548, 10.748], [2.779, 5.827, 8.642], [5.842, 5.8, 6.45], [6.678, 1.872, 8.532], [9.803, 2.257, 8.209], [6.895, 0.259, 6.206], [4.521, 9.031, 9.746], [5.396, 4.261, 18.049], [2.193, 1.85, 16.293], [10.271, 7.116, 8.422], [10.006, 3.238, 6.891], [1.11, 8.793, 11.415], [3.686, 1.718, 12.34], [5.298, 10.439, 6.208], [4.897, 5.912, 10.372], [6.998, 2.202, 11.443], [10.113, 4.796, 7.337], [2.876, 5.554, 7.042], [8.895, 7.682, 9.08], [7.339, 1.67, 9.96], [5.146, 2.306, 14.396], [4.579, 10.056, 10.966], [6.461, 6.502, 14.251], [9.894, 0.296, 11.899], [8.03, 8.326, 7.875], [2.56, 2.918, 14.519], [1.516, 6.285, 6.458], [6.096, 3.468, 11.126], [10.474, 9.766, 10.779], [4.183, 9.732, 8.374], [6.264, 1.008, 12.256], [0.881, 2.665, 6.242], [4.234, 6.1, 6.319], [9.313, 8.786, 10.181], [3.659, 8.351, 15.458], [4.486, 10.131, 13.628], [3.243, 6.419, 10.064], [3.01, 3.944, 6.849], [10.464, 6.344, 6.998], [6.355, 4.455, 5.634], [4.367, 0.51, 7.412], [0.124, 2.462, 13.387], [0.543, 0.25, 9.58], [6.234, 6.543, 9.395], [2.219, 2.569, 7.161], [7.271, 3.165, 6.049], [0.426, 1.869, 9.333], [5.832, 8.108, 9.485], [9.401, 7.14, 5.992], [5.075, 1.674, 8.314], [7.337, 10.117, 19.308], [9.054, 10.251, 23.018], [6.068, 1.645, 17.651], [9.329, 9.964, 17.416], [5.554, 8.788, 21.624], [9.08, 6.104, 19.243], [2.054, 1.011, 21.438], [2.055, 3.536, 21.626], [7.305, 1.045, 23.394], [6.376, 1.48, 15.71], [7.004, 9.957, 16.133], [0.722, 2.813, 16.046], [7.303, 7.669, 21.914], [3.802, 6.296, 23.386], [8.958, 7.502, 17.778], [7.224, 3.397, 18.186], [2.055, 10.253, 23.019], [3.805, 9.104, 23.446], [9.052, 1.005, 21.435], [7.144, 8.659, 17.911], [7.405, 4.924, 19.489], [5.292, 5.81, 15.166], [0.248, 4.892, 19.572], [7.265, 7.436, 19.75], [5.431, 0.645, 19.347], [3.804, 1.045, 23.389], [2.054, 8.786, 21.627], [0.644, 7.996, 16.369], [5.555, 6.262, 21.433], [2.16, 5.908, 19.296], [3.804, 2.42, 21.919], [9.054, 3.531, 21.63], [5.554, 5.005, 23.015], [7.301, 3.855, 23.444], [3.803, 7.672, 21.916], [0.353, 3.354, 18.282], [7.303, 9.103, 23.441], [9.094, 3.297, 15.758], [1.527, 1.552, 17.828], [0.306, 3.852, 23.444], [0.245, 2.08, 19.841], [5.555, 10.254, 23.018], [9.056, 8.782, 21.626], [0.302, 6.293, 23.394], [9.027, 0.736, 19.236], [3.862, 7.348, 19.863], [9.058, 6.255, 21.433], [1.877, 0.473, 19.452], [2.048, 6.26, 21.436], [3.805, 3.855, 23.444], [3.671, 10.124, 19.836], [9.878, 7.213, 14.905], [0.304, 7.666, 21.92], [9.172, 4.539, 17.517], [5.558, 5.906, 19.37], [3.803, 4.843, 19.746], [0.305, 9.102, 23.446], [7.304, 6.296, 23.386], [5.844, 7.038, 17.637], [2.054, 5.004, 23.017], [7.303, 2.418, 21.92], [0.43, 7.383, 19.459], [9.056, 2.165, 17.742], [0.305, 2.417, 21.918], [5.554, 3.538, 21.624], [0.689, 7.074, 13.384], [3.893, 2.143, 19.615], [0.111, 9.967, 19.521], [5.557, 1.012, 21.437], [9.054, 5.003, 23.018], [0.302, 1.043, 23.39], [2.037, 9.352, 17.993], [0.019, 8.621, 18.11], [2.116, 0.407, 15.532], [2.057, 9.191, 16.119], [10.205, 4.781, 14.79], [5.215, 9.502, 18.036], [7.156, 3.376, 16.055], [7.318, 2.141, 19.8], [0.95, 3.577, 14.384], [3.602, 2.427, 16.831], [4.444, 6.743, 16.422], [5.385, 4.826, 12.023], [3.791, 3.455, 18.354], [8.446, 1.387, 15.188], [8.728, 10.2, 15.724], [9.39, 9.046, 14.637], [2.148, 4.243, 18.041], [8.37, 2.486, 12.226], [3.164, 7.972, 12.912], [3.688, 8.644, 18.604], [3.069, 6.85, 17.6]]}, "run_times": ["melt and quench of 2 cells with the learned potential PET-MAD, 64 runs (164 atoms): 2,013 to 5,082 s each on 4 vCPUs (AMD EPYC, Intel Xeon).", "r²SCAN relaxation, 128 runs (164 atoms): 107 to 628 s each on 16 vCPUs (AMD EPYC, Intel Xeon).", "HSE06 single point, 4 runs (164 atoms): 346 to 918 s each on 16 vCPUs (AMD EPYC, Intel Xeon)."]}